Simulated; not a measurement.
{"formula": "Ag2P2O7", "space_group": "C2/m", "property": "effective masses", "method": {"name": "r²SCAN without spin–orbit coupling or phonons, as the bare bands' conductivity masses, averaged over each edge's carriers at 300 K", "program": "The DFT code and BoltzTraP2 26.3.1", "known_error": "We have no test on magnets or on bands as narrow as its electrons', whose masses depend strongly on the functional, and whose real carriers often hop as small polarons."}, "notes": ["A carrier's mass is the harmonic mean over directions.", "The distance to the next band is the least at one k-point, among the states within 0.1 eV of the edge.", "The moments are held in their order, which a real crystal may have lost at 300 K. Another order, even of nearly the same energy, can halve or double a heavy mass.", "The remaining notes are on the crystal's structure and ground state.", "r²SCAN can choose the wrong magnetic order, or give one to a crystal that really has none."], "caution": "Some of these results are doubtful; see the notes after them.", "structure": {"cell": {"a": 7.206, "b": 8.866, "c": 4.581, "beta": 107.92}, "sites": [["Ag", "4g", 0, 0.3053, 0], ["P", "4i", 0.1974, 0, 0.4163], ["O", "2c", 0, 0, 0.5], ["O", "4i", 0.3637, 0, 0.7248], ["O", "8j", 0.2069, 0.1434, 0.2424]], "relaxed_in": "r²SCAN", "starting_structure": "a calculated one, made by putting other elements into a structure from the Materials Project or the Crystallography Open Database and relaxing it with the learned potential PET-OMat"}, "values": {"electron_mass_mₑ": 7.4, "electron_masses_by_direction_mₑ": {"along b": 4.4, "at 25° from the normal to the ab plane": 6.8, "at 25° from a": 28}, "electron_density_of_states_mass_mₑ": 14, "effective_density_of_conduction_states_at_300_K_per_cm3": 1.3e+21, "distance_to_the_next_conduction_band_of_its_spin_eV": 0.0, "hole_mass_mₑ": 1.7, "hole_masses_by_direction_mₑ": {"along b": 0.77, "at 35° from the normal to the ab plane": 2.8, "at 35° from a": 8.3}, "hole_density_of_states_mass_mₑ": 3.2, "effective_density_of_valence_states_at_300_K_per_cm3": 1.5e+20, "distance_to_the_next_valence_band_of_its_spin_eV": 0.01}, "ground_state": {"method": "r²SCAN", "program": "dft", "energy_above_hull_meV_per_atom": 9, "magnetic_order": "antiferromagnetic"}, "notes_on_the_results": {"notes": ["The gap of these bands, 0.70 eV, is well under HSE06's, 2.09, so their edges may be other states than the real ones, or have other shapes.", "The magnetic cell is twice as large as the crystal's primitive cell. That folds the bands, so the next band can be the same one, brought from another wavevector.", "A check of the slopes at some points suggests that the interpolation makes the electrons about 10% too light.", "The remaining notes are on the crystal's structure and ground state.", "The crystal lies 9 meV per atom above another structure of this formula, one built by analogy with a form of Pd₂P₂O₇, in space group C2/c.", "Without a U, the gap in r²SCAN of a compound with moments on an open d shell can be several times too narrow."]}, "run_times": {"this_property": ["r²SCAN single point with band energies, 6 runs (22 atoms, 144 k-points, spin-polarised): from 23 s (bands at 2 k-points) to 1.8 min (bands at 276 k-points) on 16 vCPUs (AMD EPYC), summing to 7.8 min.", "BoltzTraP2, band interpolation and Boltzmann transport (22 atoms, 12 bands, 570 irreducible k-points): 9 s on 4 vCPUs (AMD EPYC).", "Together these used 2.1 vCPU-hours."]}}